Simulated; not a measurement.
{"formula": "CaMg14ZnO16", "space_group": "Pmmm", "property": "orbital make-up of the electronic states", "method": {"name": "r²SCAN, with Löwdin's projections of the states", "program": "our DFT code", "known_error": "In our tests on 61 crystals, our DFT code and VASP agreed within 0.05 eV on a centre and 1 point on a share nine times in ten, but another choice of orbitals often changes a share by 10 to 60% of itself, and typically moves a centre by 0.1 eV, or by 0.3 for an early metal's d and 0.7 for a metal's p."}, "notes": ["Our DFT code projects the states on free atoms' orbitals, made orthogonal by Löwdin's method, and our own script averages over energy, so counts and shares are approximate.", "A shell's centre is the mean energy of the middle 80% of its filled states, over all its element's atoms, and its marks are the means around their 10% and 90% points. Its count includes its share of the bonds, so a formally empty shell has one too.", "What a shell has below the lowest energy that is counted, as in the 2s bands of N, O and F, is left out, so its count can be short.", "In our tests against measurement (in arXiv:1505.05245 and arXiv:2007.11150), r²SCAN put the d states of Zn and Cd 1.6 to 3.2 eV too high.", "Energies are from the valence-band top, and states are counted down to −12 eV, or −17 for Zn 3d. A shell may have gaps between its marks, so its centre is a mean and needn't be a level. Weight in a distant band can pull a mark far out, and the centre too.", "The shares of the highest filled and the lowest empty state are means over any states that are degenerate with them. Those within 0.3 eV can differ, since a flatter band nearby can outweigh that state.", "The empty d shell of Ca is projected on for the shares, and not for the counts.", "The d shell of Ca is wide enough to take in part of the neighbours' states, so its weight in the filled states can be too high.", "The remaining notes are on the crystal's structure and ground state.", "The gap in r²SCAN is typically 20 to 30% too narrow, by our tests."], "caution": "Some of these results are doubtful; see the notes after them.", "values": {"filled_shells": {"Zn 3d": {"electrons_per_atom": 9.9, "centre_eV": -4.65, "lower_mark_eV": -5.5, "upper_mark_eV": -2.3}, "O 2p": {"electrons_per_atom": 5.5, "centre_eV": -2.68, "lower_mark_eV": -4.7, "upper_mark_eV": -1.4}}, "shares_within_0.3_eV_of_the_valence_band_top_percent": {"O 2p": 74, "Zn 3d": 22, "Ca 3d": 1, "the rest": 3}, "shares_within_0.3_eV_of_the_conduction_band_bottom_percent": {"O 2p": 5, "Ca 3d": 1, "the rest": 95}, "shares_of_the_highest_filled_state_percent": {"O 2p": 76, "Zn 3d": 22, "the rest": 3}, "shares_of_the_lowest_empty_state_percent": {"O 2p": 2, "Ca 3d": 1, "the rest": 98}}, "structure": {"cell": {"a": 4.277, "b": 8.479, "c": 8.517}, "sites": [["Ca", "1a", 0, 0, 0], ["Mg", "1c", 0, 0, 0.5], ["Mg", "1g", 0, 0.5, 0.5], ["Mg", "2o", 0.5, 0.2564, 0], ["Mg", "2p", 0.5, 0.2509, 0.5], ["Mg", "2s", 0.5, 0, 0.2558], ["Mg", "2t", 0.5, 0.5, 0.2508], ["Mg", "4u", 0, 0.2537, 0.2539], ["Zn", "1e", 0, 0.5, 0], ["O", "1b", 0.5, 0, 0], ["O", "1d", 0.5, 0, 0.5], ["O", "1f", 0.5, 0.5, 0], ["O", "1h", 0.5, 0.5, 0.5], ["O", "2m", 0, 0.2627, 0], ["O", "2n", 0, 0.2518, 0.5], ["O", "2q", 0, 0, 0.2635], ["O", "2r", 0, 0.5, 0.2574], ["O", "4v", 0.5, 0.2503, 0.2496]], "relaxed_in": "r²SCAN", "starting_structure": "a calculated one from the Alexandria database"}, "ground_state": {"method": "r²SCAN", "program": "our DFT code", "energy_above_hull_meV_per_atom": 42, "magnetic_order": "none"}, "notes_on_the_results": {"notes": ["The rest of the states lies in shells that aren't named, such as most elements' outer s, or in no orbital, as between the atoms. At the conduction-band bottom it is so large that the named shells are a poor description. Most metals' empty p shells aren't projected on, so their neighbours' counts and shares take in part of that weight."]}, "run_times": {"this_property": ["Our DFT code, r²SCAN single point with density of states, 2 runs (32 atoms, 54 k-points, 637-point k-mesh for the density of states): 51 to 58 s each on 16 vCPUs (Intel Xeon).", "Of these, the runs added for the analysis of the shells (methods run: r²SCAN) used 14 vCPU-minutes.", "Of these, the runs added for the analysis of the band edges (methods run: r²SCAN) used 15 vCPU-minutes.", "A calculation may also rest on runs that weren't added for it."]}}